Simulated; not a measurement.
{"formula": "SrNiIn", "space_group": "Pnma", "property": "plasma frequency and Fermi velocity", "method": {"name": "r²SCAN", "program": "The DFT code and BoltzTraP2 26.3.1", "known_error": "In our tests on 28 metals, its plasma frequencies missed the measured ones by 13% in the median and were mostly too high, most of all in the magnets Fe and FeSn, at 1.7 and 2.6 times the measured."}, "notes": ["BoltzTraP2 interpolated the bands from 2288 irreducible k-points. The sums over the Fermi surface are at 300 K, without spin–orbit coupling. The plasma frequency is Drude's, unscreened. All electrons are taken to have one mean free path λ, which isn't calculated. Correlations that make electrons heavier are left out."], "structure": {"cell": {"a": 7.524, "b": 4.435, "c": 8.357}, "sites": [["Sr", "4c", 0.0309, 0.25, 0.1776], ["Ni", "4c", 0.2892, 0.25, 0.8792], ["In", "4c", 0.1457, 0.25, 0.5624]], "relaxed_in": "r²SCAN", "starting_structure": "a calculated one from the Alexandria database"}, "values": {"plasma_frequency_eV": 3.38, "rms_fermi_velocity_1e5_m_per_s": 4.11, "resistivity_times_mean_free_path_1e-16_ohm_m2": 18.8, "lowest_plasma_frequency_eV": 2.56, "highest_plasma_frequency_eV": 4.33, "resistivity_times_mean_free_path_along_best_axis_1e-16_ohm_m2": 11.6, "resistivity_times_mean_free_path_along_worst_axis_1e-16_ohm_m2": 33.3}, "ground_state": {"method": "r²SCAN", "program": "dft", "energy_above_hull_meV_per_atom": 123, "magnetic_order": "none"}, "notes_on_the_results": {"notes": ["The plasma frequency is 4.33 eV along b, 2.98 along a and 2.56 along c, with a root mean square of 3.38. On their own k-mesh, these sums have 0.60 states per eV and atom at the Fermi level.", "The resistivity times λ is 11.6 × 10⁻¹⁶ Ω m² along b, 23.2 along a and 33.3 along c, with a harmonic mean of 18.8.", "The remaining notes are on the crystal's structure and ground state.", "Another structure of this formula, one from Alexandria in space group C2/m, lies 79 meV per atom below the crystal."]}, "run_times": {"this_property": ["r²SCAN single point with band energies, 10 runs (12 atoms, 168 k-points): from 14 s (bands at 60 k-points) to 92 s (bands at 1,144 k-points) on 16 vCPUs (Intel Xeon), summing to 6.2 min.", "BoltzTraP2, band interpolation and Boltzmann transport, 5 runs (12 atoms, 7 bands): from 3 s (60 irreducible k-points) to 35 s (2,288 irreducible k-points) on 4 vCPUs, summing to 49 s.", "Together these used 1.7 vCPU-hours."]}}